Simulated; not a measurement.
{"what": "The passage of one Pt atom through monolayer h-BN with a 21.8° tilt boundary of pentagons and heptagons, with N–N bonds.", "series": ["Metals through monolayer h-BN with a 21.8° tilt boundary of pentagons and heptagons, with N–N bonds (the metal changes)", "Pt through openings in monolayer h-BN (the opening changes)"], "method": "Plane-wave PAW DFT in our DFT code, with a smooth cutoff about 570 eV, Gaussian smearing of 0.01 eV, a dipole correction and a search for lower electronic states at each minimum and top. Structures, and every value that names no other method, are from r²SCAN+rVV10 on Γ alone, at its own lattice constant. The values of HSE06+rVV10, rev-vdW-DF2, RPBE are single points at those structures, and not their own minima or saddles. HSE06's rVV10 has our DFT code's own fitted damping. RPBE has no dispersion. The periodic cell is neutral, with one guest, and the sheet free-standing, with no substrate, metal film or field. Energies are static, with no zero-point or thermal terms, and with collinear spin and no spin–orbit coupling.", "search": "The learned potential PET-MAD-S 1.6 proposed the structures: it dropped the atom on up to ten spots of each face (or of one, where they're alike) and put it at 16 random places in the sheet, all within 2.3 Å of the defect's middle, and relaxed 9 ways through, of which 3 had their minima relaxed in DFT. The minima and tops given here were then relaxed in r²SCAN+rVV10, with every atom free and the cell fixed, the tops by a climbing elastic band. The atom was also dropped into the widest channel in r²SCAN+rVV10 itself. The path is the lowest over all those hops, which may be joined through copies by symmetry. Hops that looked far lower than the highest weren't climbed. No path was tried on which the atom stays behind in place of one of the sheet's, so a lower route may exist.", "lab_check": "The barriers are unchecked, as we found no measured one for a metal's passage through a known opening. Against related measurements, mostly on supported sheets or bulk crystals, r²SCAN+rVV10 missed two of our marks. Taking a top under the free atom's energy plus 0.3 eV as passable, it gave 4 of 5 reported outcomes (3 of them inferred with DFT's help), but not the only one that was blocked, Au at bilayer silica. For K on graphene it gave a binding 46% (0.46 eV) stronger, and a height just over 7% lower, than those on graphite, against marks of 25% and 7%. It met our marks on 6 bond lengths in graphene's holes (1.2% off on average; 4 are EXAFS fits of N-doped carbon powders) and on adatoms' sites and magnetism (5 of 6 right, but not Co's site).", "known_errors": "The search can miss a lower path or minimum. A second one, with other random starts and twice the effort, moved 5 of 58 random cases' barriers by over 0.1 eV: one down by 0.4 eV (53%), and four up by 8 to 14%. Another learned potential led DFT to a barrier over 0.1 eV lower in 2 of 27 (by 4 to 5%), and to such a deeper minimum in 1 of 28 (by 7% of its binding). Cells about twice as large moved 10 barriers by 0.05 eV on average (1.5% of their mean, but 45% of the smallest), and their binding energies by up to 7%, though the cases that depend most on the k-mesh weren't among them. In 4 cases VASP, on the same structures, differed by up to 0.02 eV in the barrier (at most 8%) and up to 0.13 eV in the binding energy (29% of that one).", "definitions": "A minimum counts if the guest has pulled none of the sheet's atoms from its place and lies within 3.1 Å of the defect's axis, or else only where no other was found. A landing is the lowest such one that an atom dropped from that side relaxed into, which can lie within the sheet, or at which the proposed paths stopped at over 0.5 Å from the middle on that side, if the way from there has the same top. A barrier is the path's top over that landing, so it leaves out the energy to get away again afterwards. The binding energy is the free atom's and the empty sheet's, less that of the deepest minimum that counts, which needn't lie on the path. A height is over the sheet's middle plane, as that lies about the atom. The solid metal is fcc Pt.", "empty_sheet": {"cell": "B48N48", "unstrained_lattice_constant_A": 2.499, "faces_are_alike": false, "widest_straight_channel_radius_to_the_nuclei_A": 1.58, "buckling_A": 2.12, "cell_moment_muB": {"r²SCAN+rVV10": 0.0, "HSE06+rVV10": 0.0, "rev-vdW-DF2": 0.0, "RPBE": 0.0}, "highest_filled_and_lowest_empty_level_from_the_upper_vacuum_eV": {"r²SCAN+rVV10": [-5.38, -2.06], "HSE06+rVV10": [-5.95, -1.81]}, "about": "The cell holds two opposed boundaries, 9.7 Å apart, and its sides were relaxed before the guest came. The second has the other element's like bonds, and the levels can be its."}, "free_atom_moment_muB": {"r²SCAN+rVV10": 2.0, "HSE06+rVV10": 2.0, "rev-vdW-DF2": 2.0, "RPBE": 2.0}, "energies": {"barrier_from_above_eV": {"r²SCAN+rVV10": 2.2, "HSE06+rVV10": 2.33, "rev-vdW-DF2": 2.18, "RPBE": 2.34}, "barrier_from_below_eV": {"r²SCAN+rVV10": 2.2, "HSE06+rVV10": 2.33, "rev-vdW-DF2": 2.18, "RPBE": 2.34}, "binding_energy_eV": {"r²SCAN+rVV10": 2.17, "HSE06+rVV10": 1.65, "rev-vdW-DF2": 2.22, "RPBE": 1.72}, "top_over_the_free_atom_eV": {"r²SCAN+rVV10": 0.02, "HSE06+rVV10": 0.68, "rev-vdW-DF2": -0.04, "RPBE": 0.62}, "deepest_minimum_over_the_solid_metal_eV": {"r²SCAN+rVV10": 3.94}, "top_over_the_solid_metal_eV": {"r²SCAN+rVV10": 6.13}, "deepest_minimum_over_an_adatom_on_the_perfect_sheet_eV": {"r²SCAN+rVV10": -0.47, "HSE06+rVV10": -0.1, "rev-vdW-DF2": -0.44, "RPBE": -0.69}, "top_over_an_adatom_on_the_perfect_sheet_eV": {"r²SCAN+rVV10": 1.73, "HSE06+rVV10": 2.23, "rev-vdW-DF2": 1.74, "RPBE": 1.65}}, "agreement": {"barrier_from_above": "The 4 functionals span 0.16 eV (7% of r²SCAN+rVV10's value), and agree on the sign.", "binding_energy": "The 4 functionals span 0.57 eV (26% of r²SCAN+rVV10's value), and agree on the sign.", "top_over_the_free_atom": "The 4 functionals span 0.72 eV, and differ in sign."}, "rates": {"about": "log₁₀ of the passages a second of an atom at the upper landing, by Arrhenius's law with an assumed, and not calculated, attempt frequency of 10¹³ per second. It leaves out getting away on the far side, and the atom's leaving by easier ways.", "at_100_C": {"r²SCAN+rVV10": -16.7, "HSE06+rVV10": -18.5, "rev-vdW-DF2": -16.4, "RPBE": -18.6, "spread_in_decades": 2.2}, "at_400_C": {"r²SCAN+rVV10": -3.5, "HSE06+rVV10": -4.4, "rev-vdW-DF2": -3.3, "RPBE": -4.5, "spread_in_decades": 1.2}}, "landing_from_above": {"height_A": 2.0, "nearest_neighbours_A": {"N": [1.9, 1.9]}, "guest_hirshfeld_moment_muB": 0.0, "guest_bader_charge_e": 0.48, "sheet_bonds_opened": ["N–N from 1.43 to 2.57 Å"], "largest_move_of_a_sheet_atom_A": 2.76, "cell_moment_muB": {"r²SCAN+rVV10": 0.0, "HSE06+rVV10": 0.0, "rev-vdW-DF2": 0.0, "RPBE": 0.0}, "highest_filled_and_lowest_empty_level_from_the_upper_vacuum_eV": {"r²SCAN+rVV10": [-5.25, -2.87], "HSE06+rVV10": [-5.79, -2.64]}}, "landing_from_below": {"height_A": -2.0, "nearest_neighbours_A": {"N": [1.9, 1.9]}, "guest_hirshfeld_moment_muB": 0.0, "guest_bader_charge_e": 0.48, "sheet_bonds_opened": ["N–N from 1.43 to 2.57 Å"], "largest_move_of_a_sheet_atom_A": 1.13, "cell_moment_muB": {"r²SCAN+rVV10": 0.0, "HSE06+rVV10": 0.0, "rev-vdW-DF2": 0.0, "RPBE": 0.0}, "highest_filled_and_lowest_empty_level_from_the_upper_vacuum_eV": {"r²SCAN+rVV10": [-5.47, -3.09], "HSE06+rVV10": [-6.05, -2.9]}}, "top_of_the_path": {"height_A": 1.01, "nearest_neighbours_A": {"N": [1.96, 1.97, 2.15], "B": [2.09, 2.22]}, "guest_hirshfeld_moment_muB": 0.0, "guest_bader_charge_e": 0.39, "sheet_bonds_opened": ["N–N from 1.43 to 2.68 Å", "B–N from 1.48 to 2.14 Å"], "largest_move_of_a_sheet_atom_A": 1.32, "cell_moment_muB": {"r²SCAN+rVV10": 0.0, "HSE06+rVV10": 0.0, "rev-vdW-DF2": 0.0, "RPBE": 0.0}, "highest_filled_and_lowest_empty_level_from_the_upper_vacuum_eV": {"r²SCAN+rVV10": [-5.45, -3.91], "HSE06+rVV10": [-6.05, -3.64]}, "energy_of_bending_the_sheet_alone_eV": 6.73}, "path": {"about": "From above to below, in r²SCAN+rVV10. Energies count from the landing from above, and the images' include the smearing's entropy.", "steps": [{"minimum_eV": 0.0, "height_A": 2.0, "nearest_neighbours_A": {"N": [1.9, 1.9]}}, {"hop": "climbed", "top_eV": 2.2, "images_height_A": [2.0, 2.02, 2.02, 2.01, 1.87, 1.01, 0.2, -0.08, -1.05], "images_eV": [0.0, 0.37, 0.81, 1.03, 1.37, 2.2, 1.94, 2.01, 1.54], "images_cell_moment_muB": [0.0, 0.0, 0.0, 0.0, 0.0, 0.0, 0.0, 2.0, 0.0], "its_dips_relaxed": [{"minimum_eV": 1.9, "height_A": 0.17, "nearest_neighbours_A": {"N": [1.95, 1.98, 2.08], "B": [2.01, 2.18]}}]}, {"minimum_eV": 1.54, "height_A": -1.05, "nearest_neighbours_A": {"N": [1.9, 2.03, 2.15], "B": [2.04, 2.4]}}, {"hop": "climbed", "top_eV": 1.83, "images_height_A": [-1.05, -1.36, -1.7, -1.98, -2.0], "images_eV": [1.54, 1.83, 0.78, 0.08, 0.0], "images_cell_moment_muB": [0, 0, 0, 0, 0]}, {"minimum_eV": 0.0, "height_A": -2.0, "nearest_neighbours_A": {"N": [1.9, 1.9]}}], "crosses_this_far_from_the_axis_A": 0.6}, "structures": {"about": "Cartesian positions in Å, from r²SCAN+rVV10, of the guest and of 24 of the sheet's atoms about its way.", "cell": [[13.253, 0.0, 0.0], [0.0, 19.338, 0.0], [0.0, 0.0, 14.0]], "empty": ["N -3.33 2.40 -0.68", "B -2.83 1.11 -0.91", "N -1.46 0.71 -0.86", "N 0.97 1.36 -0.62", "B -0.44 1.68 -0.63", "N -0.94 3.06 -0.43", "B -2.35 3.40 -0.40", "B 1.88 2.52 -0.53", "B 3.79 -1.11 -0.91", "B -2.35 -3.40 -0.40", "N -0.94 -3.06 -0.43", "N 2.93 0.00 -1.04", "B 3.79 1.11 -0.91", "B -0.01 -4.13 -0.19", "N -1.46 -0.71 -0.86", "B -0.44 -1.68 -0.63", "N 0.97 -1.36 -0.62", "B 1.54 0.00 -0.78", "N 1.41 -3.86 -0.24", "B 1.88 -2.52 -0.53", "N 3.30 -2.40 -0.68", "N -3.33 -2.40 -0.68", "B -2.83 -1.11 -0.91", "N -3.70 0.00 -1.04"], "landing_from_above": ["Pt -0.94 0.00 3.13", "N -3.31 2.35 0.65", "B -2.82 1.20 1.34", "N -1.47 1.28 1.84", "N 0.92 1.40 0.87", "B -0.46 1.87 1.01", "N -0.94 3.09 0.37", "B -2.36 3.38 0.31", "B 1.86 2.52 0.61", "B 3.78 -1.10 0.98", "B -2.36 -3.38 0.30", "N -0.94 -3.09 0.36", "N 2.91 0.00 1.15", "B 3.78 1.10 0.99", "B 0.00 -4.13 0.06", "N -1.47 -1.29 1.84", "B -0.46 -1.87 1.00", "N 0.92 -1.40 0.87", "B 1.48 0.00 1.02", "N 1.40 -3.85 0.21", "B 1.86 -2.52 0.60", "N 3.29 -2.39 0.72", "N -3.31 -2.35 0.65", "B -2.82 -1.20 1.34", "N -3.64 0.00 1.38"], "landing_from_below": ["Pt -0.94 0.01 -3.13", "N -3.31 2.35 -0.64", "B -2.82 1.20 -1.34", "N -1.47 1.29 -1.83", "N 0.92 1.40 -0.86", "B -0.46 1.87 -0.99", "N -0.94 3.09 -0.35", "B -2.36 3.38 -0.29", "B 1.86 2.52 -0.59", "B 3.78 -1.10 -0.99", "B -2.36 -3.38 -0.32", "N -0.94 -3.09 -0.38", "N 2.91 0.00 -1.15", "B 3.78 1.11 -0.98", "B 0.00 -4.13 -0.08", "N -1.47 -1.28 -1.85", "B -0.46 -1.87 -1.01", "N 0.92 -1.40 -0.88", "B 1.48 0.00 -1.02", "N 1.40 -3.85 -0.23", "B 1.86 -2.52 -0.62", "N 3.29 -2.39 -0.74", "N -3.31 -2.35 -0.66", "B -2.82 -1.20 -1.35", "N -3.64 0.00 -1.38"], "top_of_the_path": ["Pt -0.25 -0.71 0.11", "N -3.28 2.34 0.02", "B -2.71 1.03 0.04", "N -1.33 0.90 0.44", "N 0.93 1.60 -0.55", "B -0.45 1.89 -0.10", "N -0.95 3.23 -0.13", "B -2.36 3.45 0.05", "B 1.88 2.70 -0.43", "B 3.71 -1.11 -0.80", "B -2.41 -3.58 -1.16", "N -0.99 -3.44 -1.49", "N 2.84 0.03 -0.71", "B 3.75 1.13 -0.57", "B -0.02 -4.42 -1.07", "N -1.40 -0.97 -1.47", "B -0.49 -2.09 -1.61", "N 0.90 -1.70 -1.41", "B 1.43 0.24 -0.69", "N 1.41 -4.11 -1.04", "B 1.86 -2.74 -1.14", "N 3.27 -2.44 -0.93", "N -3.34 -2.45 -1.15", "B -2.76 -1.15 -1.00", "N -3.53 -0.08 -0.40"]}, "run_times": ["relaxation with r²SCAN+rVV10 in our DFT code (2 atoms): 4 s on 8 vCPUs (AMD EPYC).", "starting structures, relaxed by the learned potential PET-MAD-S 1.6 (96 atoms): 104 s on 4 vCPUs (AMD EPYC).", "relaxation with r²SCAN+rVV10 in our DFT code (96 atoms): 42 s on 16 vCPUs (AMD EPYC).", "r²SCAN+rVV10 relaxations in our DFT code, with searches for lower electronic states, 19 runs (96 to 97 atoms): 32 to 1,187 s each on 16 vCPUs (AMD EPYC, Intel Xeon, Intel Xeon 6975P-C).", "a search for resting places and paths, by the learned potential PET-MAD-S 1.6 (97 atoms): 2,506 s on 8 vCPUs (Intel Xeon).", "r²SCAN+rVV10 climbing elastic band in our DFT code, with a search for lower electronic states at its top, 20 runs (97 atoms): 238 to 7,034 s each on 16 vCPUs (AMD EPYC, Intel Xeon).", "single points in our DFT code, with searches for lower electronic states, by r²SCAN+rVV10, rev-vdW-DF2, RPBE, 5 runs (1 to 97 atoms): 116 to 229 s each on 16 vCPUs (AMD EPYC, AMD EPYC 9755, AMD EPYC 9R45, Intel Xeon).", "HSE06+rVV10 single point in our DFT code, started from r²SCAN+rVV10's, with searches for lower electronic states, 3 runs (97 atoms): 26 to 27 s each on one H100.", "single points in our DFT code, with searches for lower electronic states, by r²SCAN+rVV10 (96 atoms): 259 s on 16 vCPUs (Intel Xeon).", "HSE06+rVV10 single point in our DFT code, started from r²SCAN+rVV10's, with searches for lower electronic states, 2 runs (1 to 96 atoms): 24 to 45 s each on one H200.", "r²SCAN+rVV10 relaxation of the solid metal in our DFT code (1 atoms): 10 s on 8 vCPUs (AMD EPYC)."]}